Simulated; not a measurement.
{"formula": "Li2SrNpF8", "space_group": "C2", "property": "magnetic ground state among collinear orders", "method": {"name": "r²SCAN+U (U = 1 eV on Np)", "program": "dft", "known_error": "Our tests don't give its error for the magnetic order of a compound of Np or Pu, and it can choose the wrong order, or give one to a crystal that really has none."}, "notes": ["The moments are spins alone, and a site's is that within a sphere whose radius is about 0.4 of its atom's shortest bond.", "The values with spin–orbit coupling rest on a further run, with no atom moved and the spins started along c. All the others leave it out. A small change in an actinide's spin doesn't show that the coupling matters little.", "The moments on neptunium are the spins alone, without the orbital moment, which opposes the spin and is usually as large or larger. The real moments on neptunium, and their order, may be quite different, or they may vanish.", "With spin–orbit coupling a gap in r²SCAN+U is usually too narrow, so it needn't be nearer the real one than the gap without."], "caution": "Some of these results are doubtful; see the notes after them.", "structure": {"cell": {"a": 7.392, "b": 11.372, "c": 5.22, "beta": 134.13}, "sites": [["Li", "2a", 0, 0, 0], ["Li", "2b", 0, 0.2363, 0.5], ["Sr", "2a", 0, 0.4931, 0], ["Np", "2b", 0, 0.7464, 0.5], ["F", "4c", 0.1364, 0.9044, 0.8652], ["F", "4c", 0.1644, 0.3133, 0.3862], ["F", "4c", 0.2258, 0.5827, 0.5815], ["F", "4c", 0.2241, 0.6689, 0.0519]], "relaxed_in": "r²SCAN+U (U = 1 eV on Np)", "starting_structure": "a calculated one from the Alexandria database"}, "values": {"magnetic_order": "ferromagnetic", "kind_of_order_is_decided_in_this_method": false, "net_moment_μB_per_formula_unit": 3.0, "magnetisation_T": 0.22, "site_moments_μB": {"Np": 2.62}, "with_spin_orbit": {"sizes_of_spin_moments_μB": {"Np": 2.49}, "net_spin_moment_μB_per_formula_unit": 2.87}, "without_it_on_the_same_k_points": {"sizes_of_spin_moments_μB": {"Np": 2.62}, "net_spin_moment_μB_per_formula_unit": 3.0}, "list_of_orders": [{"order": "parallel spins", "energy_meV_per_magnetic_atom": 0}, {"order": "spins opposed in none of the Np–Np pairs at 5.22 Å, all at 5.31 Å and half at 6.78 Å", "energy_meV_per_magnetic_atom": 0.0}, {"order": "spins opposed in all of the Np–Np pairs at 5.22 Å, all at 5.31 Å and all at 6.78 Å", "energy_meV_per_magnetic_atom": 0.0}, {"order": "spins opposed in all of the Np–Np pairs at 5.22 Å, none at 5.31 Å and half at 6.78 Å", "energy_meV_per_magnetic_atom": 0.1}]}, "ground_state": {"method": "r²SCAN+U", "program": "dft", "energy_above_hull_meV_per_atom": 8}, "notes_on_the_results": {"notes": ["By their coarse meshes of k-points, the list's energies can be several meV off.", "The lowest orders that were compared lie within 1 meV per magnetic atom of each other, so in this method the crystal would order only below about 10 K, if at all, unless other pairs of spins couple more strongly.", "The magnetic order is undecided, since the lowest states are too close to rank with confidence. One of them has opposed spins and no net moment, and the values are for another.", "This is the lowest state found from seven collinear starts. The list's distances and energies, per Np, are from rougher runs with fewer k-points, on the structure relaxed from parallel spins. With the full k-points, and relaxed only where that promised a gain, the best other state lies within 0.1 meV per Np of it. The list leaves out further states, from +0.1 up.", "The electrons with a U may settle in several states, and this is the lowest that a search found in this cell. An order of f orbitals can distort a crystal far more here than it really does."]}}